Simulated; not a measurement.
{"material": "amorphous Zn₄₇Si₂₁Sn₁₇W₁₅ oxide", "nominal_atomic_percent": {"O": 62.69, "Si": 7.84, "Sn": 6.34, "W": 5.6, "Zn": 17.54}, "how_its_cells_were_made": "The learned potential PET-MAD-S 1.6 cooled 6 melts of about 101 atoms (starting temperature 2300 to 4000 K) at 52 to 88 K/ps, with its pressure corrected to DFT's, to 45% of their starting temperature, and then to 300 K in a few ps. VASP, in r²SCAN+rVV10 without spin, then relaxed each glass's atoms and volume at 0 K. Springs kept the hot anions from pairing. So fast a quench leaves more disorder than a real glass has, and the composition may really crystallise or unmix.", "cell": "Number 5 of 6. One cell's values scatter about the glass's.", "atoms_in_the_cell": {"O": 63, "Si": 8, "Sn": 7, "W": 5, "Zn": 18}, "structure": {"method": "A learned potential's quench, last relaxed in r²SCAN+rVV10 by our DFT code.", "cubic_cell_side_angstrom": 10.757, "positions_angstrom": {"O": [[9.35, 3.28, 3.02], [2.9, 8.54, 2.77], [5.71, 10.41, 3.36], [8.56, 0.33, 2.29], [3.66, 7.5, 10.23], [5.62, 8.12, 8.44], [0.65, 4.52, 1.97], [9.43, 8.74, 3.93], [1.09, 2.33, 3.25], [2.84, 5.14, 4.41], [4.73, 5.78, 8.84], [9.4, 1.76, 0.23], [7.82, 8.51, 1.91], [9.24, 5.98, 1.55], [3.52, 5.83, 1.82], [0.52, 1.47, 8.8], [8.28, 3.5, 5.73], [9.19, 6.85, 9.68], [6.89, 2.38, 3.62], [1.02, 7.9, 5.34], [3.09, 1.49, 7.94], [0.94, 6.63, 0.32], [3.41, 0.64, 2.24], [4.15, 3.23, 2.51], [6.35, 9.38, 10.62], [3.81, 1.59, 4.89], [0.7, 7.91, 8.56], [3.73, 9.56, 5.04], [3.32, 7.35, 7.4], [6.61, 6.72, 0.33], [8.2, 5.94, 4.62], [10.76, 5.27, 7.26], [6.1, 1.51, 1.35], [2.62, 10.21, 9.66], [0.22, 4.51, 4.64], [3.07, 4.27, 6.94], [1.18, 10.67, 3.78], [1.5, 1.99, 0.73], [5.04, 10.6, 8.58], [0.51, 6.99, 2.83], [5.97, 5.82, 6.65], [1.48, 10.42, 6.95], [5.22, 8.19, 1.95], [8.77, 1.56, 7.55], [9.87, 4.43, 10.09], [4.19, 1.57, 10.27], [6.5, 8.46, 4.53], [9.77, 9.87, 9.84], [6.88, 1.87, 9.49], [4.75, 4.06, 10.57], [8.38, 0.39, 5.04], [5.98, 5.33, 2.86], [7.26, 3.72, 0.74], [7.31, 4.93, 8.87], [1.55, 4.3, 9.46], [5.12, 4.06, 4.9], [8.68, 7.59, 6.89], [5.32, 3.51, 7.97], [7.59, 9.91, 8.37], [6.12, 1.61, 6.36], [1.22, 2.11, 6.24], [0.81, 10.23, 1.31], [4.47, 6.97, 4.42]], "Si": [[6.18, 9.54, 9.0], [3.69, 0.48, 9.15], [0.13, 6.02, 1.59], [5.98, 5.02, 8.03], [6.51, 8.23, 1.0], [0.13, 3.64, 3.26], [4.22, 7.35, 8.73], [1.45, 1.19, 7.51]], "Sn": [[0.27, 2.85, 10.22], [8.15, 5.41, 10.61], [7.72, 9.82, 3.62], [5.05, 1.54, 3.25], [4.38, 2.83, 6.32], [0.23, 6.02, 9.14], [8.14, 2.24, 1.9]], "W": [[4.27, 4.9, 3.21], [5.74, 2.52, 10.63], [4.54, 8.65, 3.75], [7.86, 1.78, 6.07], [1.65, 0.86, 2.19]], "Zn": [[1.78, 8.47, 7.04], [2.37, 0.28, 5.23], [1.19, 4.0, 6.41], [2.63, 7.56, 1.12], [7.1, 7.19, 5.85], [4.82, 5.93, 0.36], [7.07, 4.36, 4.27], [8.65, 7.05, 3.11], [8.95, 8.44, 8.63], [9.35, 5.27, 6.0], [9.62, 10.39, 0.89], [3.96, 5.94, 6.08], [3.37, 4.18, 8.97], [0.88, 9.55, 9.67], [9.93, 8.19, 5.71], [1.28, 6.21, 4.47], [8.65, 0.67, 9.25], [0.85, 8.82, 3.5]]}}, "density": {"method": "The volume that VASP's r²SCAN+rVV10 gave after the learned potential's quench.", "known_error": "It was 4% from the measured density (root mean square) in 45 oxide glasses and dense films.", "g_per_cm3": 5.55}, "thermal_conductivity": {"method": "Calculated by the harmonic theory of Allen and Feldman, in r²SCAN+rVV10 without spin, by our plane-wave PAW DFT code. That relaxed the cell's atoms again at its volume, to 0.003 eV/Å, and found its force constants by perturbation theory, at 500 eV and Γ. They were interpolated to 4×4×4 wavevectors, with the long-ranged forces of the Born charges. A mode's diffusivity sums its couplings to the others by the heat flux, and we gave that sum's delta function a Gaussian's standard deviation of 1.1 meV, which is four spacings of the lower half of the modes. The modes have Bose–Einstein statistics, and the structure is frozen at every temperature. Anharmonicity, the long free paths of sound waves, any electrons' heat and a film's interfaces are left out.", "known_error": "It usually reads low, and it failed its check on films. For about 55 bulk oxide glasses at room temperature, it gave a median 0.8 of the measured value, and 0.65 to 1.1 for eight in ten. About a quarter of those were measured as diffusivities, which we multiplied by our own heat capacities. For 19 oxide and nitride films the median was 0.8 too, but that range was 0.5 to 1.6, and it predicted the changes between one laboratory's films no better than assuming none. In–Zn and In–Ga–Zn oxides read 0.45 to 0.75, and no oxide of Hf or Zr could be checked. Other temperatures are nearly unchecked, and the cold values can be much lower still, as Si₃N₄'s was at 100 K.", "at_300_k_w_per_m_k": 0.704, "along_x_y_and_z_at_300_k_w_per_m_k": [0.666, 0.753, 0.693], "by_temperature_w_per_m_k": {"100 K": 0.417, "150 K": 0.539, "200 K": 0.616, "250 K": 0.668, "300 K": 0.704, "400 K": 0.75, "500 K": 0.776, "600 K": 0.792}}, "dielectric_response": {"method": "Perturbation theory in r²SCAN+rVV10 by our DFT code, on a shifted 2×2×2 mesh, with the ions' part from the harmonic modes at Γ. One soft mode can dominate that part in a cell.", "known_error": "These weren't themselves checked against measurements. In 356 oxide cells both constants were a median 2% above those of a method in VASP, whose static constant erred by about 25% against measured oxides. That one was 1.6 to 1.8 times too high for five of nine films with much La or Zr, and only 0.4 to 0.6 of the four highest measured constants, those of Nb₂O₅, SrTa₂O₆, LaLuO₃ and a bismuth borate.", "electronic_dielectric_constant": 3.71, "static_dielectric_constant": 13.3, "mean_born_charges_e": {"O": -1.96, "Si": 3.39, "Sn": 4.19, "W": 5.32, "Zn": 2.25}}, "run_times": ["r²SCAN+rVV10 relaxation, perturbation theory with a field and Allen–Feldman sums in our DFT code (101 atoms): 599 s on 16 vCPUs (AMD EPYC)."]}